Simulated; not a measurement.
{"formula": "LaPd2Ga2", "space_group": "I4/mmm", "property": "relaxed structure and formation energy", "method": {"name": "r²SCAN", "program": "dft", "known_error": "On alloys and other crystals with few anions or none in our tests, it missed measured formation enthalpies by 0.05 eV per atom and volumes by 1.5% on average. Its competing phases and elements may have used any of our builds. Put on one zero, their energies agreed within 0.13 meV per atom in nine of ten, but about one magnetic run in fifty ended in another state."}, "notes": ["The hull is built from a list of measured and predicted phases of these elements, in the same method. Most of those were relaxed by a learned potential and then loosely by DFT, which in a few left the potential's cell as it was.", "In our tests the cohesive energies of 22 transition metals missed by 0.4 eV per atom on average, and a compound carries its elements' errors in proportion.", "The states at the Fermi level are averaged over about 0.1 eV.", "The formation energy is relative to double hcp La, fcc Pd (ferromagnetic in r²SCAN, unlike the real metal; the moments lower that metal by about 10 meV per Pd atom) and α-Ga."], "values": {"formation_energy_eV_per_atom": -0.836, "energy_above_hull_meV_per_atom": 35, "cohesive_energy_eV_per_atom": 4.4, "band_gap_eV": 0.0, "states_at_fermi_level_per_eV_per_atom": 0.71, "unenhanced_sommerfeld_coefficient_mJ_per_K2_per_mol_of_atoms": 1.68, "density_g_per_cm3": 8.27, "volume_Å3_per_atom": 19.71, "magnetic_order": "none", "dimensions_of_bonding": 3, "is_polar": false, "nearest_neighbours_Å": {"Pd–Ga": 2.52, "La–Pd": 3.35}, "neighbours": {"La": "8 Pd at 3.35 Å and 8 Ga at 3.39 Å", "Pd": "4 Ga at 2.52 Å, 4 Pd at 3.13 Å and 4 La at 3.35 Å", "Ga": "4 Pd at 2.52 Å, 1 Ga at 2.60 Å and 4 La at 3.39 Å"}, "lowest_mixture_of_other_formulas": [{"formula": "La2Pd3Ga5", "space_group": "Ibam", "share_of_atoms": 0.533, "formation_energy_eV_per_atom": -0.854, "structure_is_from": "Alexandria"}, {"formula": "LaPd2Ga", "space_group": "Pnma", "share_of_atoms": 0.32, "formation_energy_eV_per_atom": -0.898, "structure_is_from": "the Materials Project"}, {"formula": "LaPd6Ga4", "space_group": "P-6m2", "share_of_atoms": 0.147, "formation_energy_eV_per_atom": -0.795, "structure_is_from": "Alexandria"}], "energy_above_that_mixture_meV_per_atom": 24}, "structure": {"cell": {"a": 4.432, "c": 10.035}, "sites": [["La", "2a", 0, 0, 0], ["Pd", "4d", 0, 0.5, 0.25], ["Ga", "4e", 0, 0, 0.3705]], "relaxed_in": "r²SCAN", "before_relaxation": {"source": "a calculated one from the Alexandria database", "space_group": "I4/mmm", "cell": {"a": 4.382, "c": 10.516}, "sites": [["La", "2a", 0, 0, 0], ["Pd", "4d", 0, 0.5, 0.25], ["Ga", "4e", 0, 0, 0.3744]]}}, "notes_on_the_results": {"notes": ["DFT reaches this structure both by itself and after a learned potential has taken the relaxation's first steps. No distortion of lower symmetry was looked for, except any that an order of spins or orbitals brings, so the crystal may be unstable against one.", "The crystal lies 35 meV per atom above another structure of this formula, one from the Materials Project in space group P4/nmm. That structure has a formation energy of −0.870 eV per atom and 19.6 Å³ per atom, and is listed with 10 atoms in its primitive cell. On its own mesh of k-points, that structure's gap is zero in r²SCAN. The Materials Project or the COD lists a sample in that space group.", "The relaxed crystal is itself among the listed phases, one built by analogy with a form of SmPd₂Ga₂.", "No lower state came from starting with parallel or opposed spins."]}, "run_times": {"relaxation_and_ground_state": ["The learned potential PET-MAD, first guess at the structure, which DFT may not use (5 atoms): 18 s on 4 vCPUs (AMD EPYC).", "r²SCAN single point, 12 runs: from 11 s (5 atoms, 400 k-points, light settings) to 46 s (10 atoms, 216 k-points, spin-polarised, light settings) on 4 vCPUs (Intel Xeon), summing to 3.7 min.", "r²SCAN single point (10 atoms, 256 k-points, spin-polarised, light settings): 15 s on 16 vCPUs (Intel Xeon).", "r²SCAN relaxation, 2 runs (5 atoms): 11 s (147 k-points, 4 steps) and 19 s (400 k-points, 5 steps) on 4 vCPUs (Intel Xeon).", "r²SCAN single point with band energies (5 atoms, 512 k-points, bands at 199 k-points): 27 s on 4 vCPUs (Intel Xeon).", "Together these used 24 vCPU-minutes."]}}